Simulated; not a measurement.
{"formula": "AsP5", "space_group": "Cm", "property": "large polarons", "method": {"name": "r²SCAN+rVV10, by Fröhlich's model and Feynman's solution of it, from the band masses, the Born charges and the vibrations at Γ, with the response to a field in r²SCAN", "program": "dft", "known_error": "In our tests on six simple semiconductors and halides, the electrons' coupling lay within 20% of the value that follows from measurements in five (listed by Devreese, arXiv:cond-mat/0004497) and was half of it in CuCl (whose measured phonon we took from memory), and holes, edges of d or f bands and compounds of Pb, Bi or Po weren't tested."}, "notes": ["Spin–orbit coupling is left out. Where an edge is made of the levels of As, other than s levels, it can change that carrier's mass severalfold, and the other values change with the mass.", "Masses are in electron masses, at the polar phonons' energy from each band edge, and α is the Fröhlich coupling. The model leaves out short-range forces, which can trap a carrier whatever its α.", "Here k is in the reciprocal vectors of the cell that is given."], "caution": "Some of these results are doubtful; see the notes after them.", "values": {"electron_frohlich_coupling": null, "electron_polaron_binding_meV": null, "electron_polaron_mass_m_e": null, "hole_frohlich_coupling": 0.035, "hole_polaron_binding_meV": 0.66, "hole_polaron_mass_m_e": 0.41, "mean_longitudinal_polar_phonon_meV": 20}, "structure": {"cell": {"a": 10.765, "b": 3.351, "c": 8.118, "beta": 121.87}, "sites": [["As", "2a", 0, 0, 0], ["P", "2a", 0.0369, 0, 0.4886], ["P", "2a", 0.2589, 0, 0.1387], ["P", "2a", 0.4263, 0, 0.7675], ["P", "2a", 0.6025, 0, 0.701], ["P", "2a", 0.7919, 0, 0.3449]], "relaxed_in": "r²SCAN+rVV10", "starting_structure": "a calculated one from the Alexandria database"}, "ground_state": {"method": "r²SCAN+rVV10", "program": "dft", "energy_above_hull_meV_per_atom": 30, "magnetic_order": "none"}, "notes_on_the_results": {"notes": ["ε∞ is 11.85 and ε₀ is 12.1, and 1/ε∞ − 1/ε₀, as a mean over directions, is 0.00183. The longitudinal polar modes that screen most lie between 11 and 46 meV. One mean stands for them only roughly.", "Electrons, at the zone-boundary point k = (1, 0, −0.5): the conductivity mass is 0.29, and α uses ⟨√m⟩² = 0.30. Summed over the polar modes, α is 0.03, and with a mean phonon of 19 meV the length √(ħ/2mω) is 26.0 Å. The polaron is bound by 0.57 meV, and its mass is 0.29. None of these numbers for the electrons counts as a value, since in r²SCAN+rVV10 another valley at a point near k = (0.77, 0.42, −0.23), or a flat stretch of the band, lies within 0.05 eV of their edge, and the model leaves that out.", "Holes, at a point near k = (1, 0.03, −0.5): the conductivity mass is 0.41, and α uses ⟨√m⟩² = 0.51. Summed over the polar modes, α is 0.03, and with a mean phonon of 19 meV the length √(ħ/2mω) is 19.9 Å. The polaron is bound by 0.66 meV, and its mass is 0.41. With the band's anisotropy, the coupling is taken to add to the polaron's mass as α = 0.04 would in a round band. By direction and band, the masses run from about 0.19 to 1.9 or more, so one mass stands for them only roughly.", "With so narrow a calculated gap, ε∞ and a light band's mass can be far off, and the polarons' values with them.", "The remaining notes are on the crystal's structure and ground state.", "In r²SCAN+rVV10, a gap as narrow as this crystal's is often half the real one, or less."]}, "run_times": {"this_property": ["r²SCAN+rVV10 finite-difference Γ-point phonons with their ground state (6 atoms, 300 k-points): 1.7 min on 16 vCPUs (Intel Xeon).", "r²SCAN DFPT permittivity and Born charges with their ground state (6 atoms, 300 k-points, further k-points of its own for the field's response): 51 s on 16 vCPUs (AMD EPYC).", "r²SCAN+rVV10 single point with band energies, 5 runs (6 atoms, 200 k-points): from 6 s (bands at 1 k-point) to 34 s (bands at 105 k-points) on 4 vCPUs (Intel Xeon), summing to 68 s.", "r²SCAN+rVV10 single point with band energies (6 atoms, 200 k-points, bands at 197 k-points): 20 s on 16 vCPUs (Intel Xeon).", "Together these used 51 vCPU-minutes."]}}